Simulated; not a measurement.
{"formula": "C9H7BrCuN3O2", "space_group": "P-1", "property": "large polarons", "method": {"name": "r²SCAN+rVV10, by Fröhlich's model and Feynman's solution of it, from the band masses, the Born charges and the vibrations at Γ, with the response to a field in r²SCAN", "program": "dft", "known_error": "In our tests on six simple semiconductors and halides, the electrons' coupling lay within 20% of the value that follows from measurements in five (listed by Devreese, arXiv:cond-mat/0004497) and was half of it in CuCl (whose measured phonon we took from memory), and holes, edges of d or f bands and compounds of Pb, Bi or Po weren't tested."}, "notes": ["Spin–orbit coupling is left out. Where an edge is made of the levels of Br, other than s levels, it can change that carrier's mass severalfold, and the other values change with the mass.", "Masses are in electron masses, at the polar phonons' energy from each band edge, and α is the Fröhlich coupling. The model leaves out short-range forces, which can trap a carrier whatever its α.", "Here k is in the reciprocal vectors of the cell that is given.", "The remaining notes are on the crystal's structure and ground state.", "r²SCAN binds monovalent Cu in halides too weakly against divalent Cu and the metal, by 0.3 to 0.5 eV for each Cu atom in our tests against measurement. So it makes the real CuCl, CuBr and CuI unstable, and halides with less Cu too stable.", "r²SCAN+rVV10 puts Cu's and Ag's filled d levels too high, so such a compound's gap is typically 0.6 to 1.1 eV too narrow, and can close."], "caution": "Some of these results are doubtful; see the notes after them.", "values": {"electron_frohlich_coupling": null, "electron_polaron_binding_meV": null, "electron_polaron_mass_m_e": null, "hole_frohlich_coupling": null, "hole_polaron_binding_meV": null, "hole_polaron_mass_m_e": null, "mean_longitudinal_polar_phonon_meV": null}, "structure": {"cell": {"a": 3.817, "b": 6.545, "c": 18.877, "alpha": 93.52, "beta": 91.83, "gamma": 96.35}, "sites": [["Cu", "2i", 0.1232, 0.198, 0.0222], ["C", "2i", -0.0036, 0.9107, 0.8284], ["C", "2i", 0.1529, 0.6196, 0.8501], ["C", "2i", 0.2036, 0.8342, 0.4307], ["C", "2i", 0.474, 0.3469, 0.746], ["C", "2i", 0.3789, 0.5392, 0.7302], ["C", "2i", 0.442, 0.5116, 0.3894], ["C", "2i", 0.3482, 0.7053, 0.3745], ["C", "2i", 0.6106, 0.2255, 0.6935], ["C", "2i", 0.4215, 0.6113, 0.6627], ["O", "2i", 0.1733, 0.78, 0.492], ["O", "2i", 0.1117, 0.0097, 0.4103], ["N", "2i", -0.0023, 0.2254, 0.1198], ["N", "2i", 0.1303, 0.8487, 0.7688], ["N", "2i", 0.2309, 0.6619, 0.783], ["H", "2i", 0.1113, 0.9444, 0.1639], ["H", "2i", 0.2106, 0.4835, 0.8757], ["H", "2i", 0.0076, 0.0892, 0.4509], ["H", "2i", 0.4416, 0.2914, 0.7986], ["H", "2i", 0.4072, 0.4571, 0.442], ["H", "2i", 0.6843, 0.0757, 0.7049], ["H", "2i", 0.345, 0.7605, 0.6516], ["Br", "2i", 0.4027, 0.7583, 0.053]], "relaxed_in": "r²SCAN+rVV10", "starting_structure": "a measured one from the Crystallography Open Database"}, "ground_state": {"method": "r²SCAN+rVV10", "program": "dft", "energy_above_hull_meV_per_atom": 228, "magnetic_order": "none"}, "notes_on_the_results": {"notes": ["A polar vibration is so soft that the coupling depends on small errors in the forces. The lowest polar one lies at 21 cm⁻¹, and its kinetic energy is 30% C, 24% O, 22% Cu and 19% Br. Adding (2.5 meV)² to the square of each vibration's energy changes the coupling by more than our limit of 8%.", "ε∞ is 3.63 and ε₀ is 4.89, and 1/ε∞ − 1/ε₀, as a mean over directions, is 0.0720. The longitudinal polar modes that screen most lie between 7 and 203 meV. One mean stands for them only roughly. Of all this, only ε∞ counts as a value.", "Electrons, at the zone-boundary point k = (0, 0.5, −0.5): the conductivity mass is 2.5, and α uses ⟨√m⟩² = 2.8. Summed over the polar modes, α is 3.44, and with a mean phonon of 26 meV the length √(ħ/2mω) is 7.2 Å. The polaron is bound by 95.0 meV, and its mass is 5.6. By direction and band, the masses run from about 1.3 to 4.7 or more, so one mass stands for them only roughly. Another valley at the zone-boundary point k = (0.5, −0.5, 0), 0.08 eV further from the gap, is left out. None of these numbers for the electrons counts as a value, since they rest on that soft vibration.", "Holes, at a point near k = (0.02, 0.4, −0.54): the conductivity mass is 4.2, and α uses ⟨√m⟩² = 7.9. Summed over the polar modes, α is 5.15, and with a mean phonon of 30 meV the length √(ħ/2mω) is 4.1 Å. The polaron is bound by 164 meV, and its mass is 270. With the band's anisotropy, the coupling is taken to add to the polaron's mass as α = 9.04 would in a round band. By direction and band, the masses run from about 1.5 to 130 or more, so one mass stands for them only roughly. The polaron's mass is unsure, since at so strong a coupling it rises steeply with any error in α, and the carrier may trap itself. None of these numbers for the holes counts as a value, since they rest on that soft vibration.", "The lowest vibration at Γ, at 21 cm⁻¹, is too near zero to tell whether the crystal would distort.", "With so narrow a calculated gap, ε∞ and a light band's mass can be far off, and the polarons' values with them.", "The remaining notes are on the crystal's structure and ground state.", "The crystal's relaxation moved far from the starting structure.", "Its volume ends 10% smaller and its cell's b ends 13% shorter than in the measured structure from which it began. The calculation leaves out thermal and zero-point expansion."]}, "run_times": {"this_property": ["r²SCAN+rVV10 finite-difference Γ-point phonons with their ground state, 2 runs (46 atoms): 49 min (56 k-points) and 2.2 h (196 k-points) on 16 vCPUs (Intel Xeon).", "r²SCAN DFPT permittivity and Born charges with their ground state (46 atoms, 56 k-points, further k-points of its own for the field's response): 55 s on 16 vCPUs (AMD EPYC).", "r²SCAN+rVV10 single point with band energies, 6 runs (46 atoms, 24 k-points): from 8 s (bands at 22 k-points) to 30 s (bands at 393 k-points) on 16 vCPUs, summing to 98 s.", "Together these used 49 vCPU-hours."]}}